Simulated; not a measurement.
{"formula": "C14H10ClNO2", "space_group": "Cc", "property": "refractive index and optical absorption", "method": {"name": "r²SCAN+rVV10 by independent particles, moved to HSE06's gap, without excitons, local fields, phonons or spin–orbit coupling", "program": "dft", "known_error": "In our tests on three crystals of molecules or rare-gas atoms the refractive index was 6 to 9% too high, partly because their relaxed cells are denser than the measured ones."}, "notes": ["Local fields, which are strong in a molecule or a molecular ion, would lower the index most along its bonds, and can halve the birefringence, though they hardly changed a carbonate's.", "The onsets rest on HSE06's gap, which is too narrow in such crystals, and leave out excitons, which lower a real edge and so take back much of that error, or reverse it. In our two tests, that gap lay 0.3 and 0.4 eV above the measured edge of absorption.", "Coordinates of k are in the reciprocal axes of the conventional cell.", "The remaining notes are on the crystal's structure and ground state.", "In a crystal of molecules, the gap in r²SCAN+rVV10 was typically 35 to 45% narrower than by G₀W₀ in our tests."], "structure": {"cell": {"a": 9.196, "b": 22.245, "c": 6.911, "beta": 124.13}, "sites": [["C", "4a", 0, 0.0019, 0], ["C", "4a", 0.0026, 0.0641, 0.9892], ["C", "4a", 0.1443, 0.2727, 0.0394], ["C", "4a", 0.151, 0.324, 0.7398], ["C", "4a", 0.172, 0.0212, 0.5693], ["C", "4a", 0.1786, 0.084, 0.0475], ["C", "4a", 0.2011, 0.4961, 0.3734], ["C", "4a", 0.2033, 0.4334, 0.3626], ["C", "4a", 0.2238, 0.2822, 0.9204], ["C", "4a", 0.3505, 0.4705, 0.9433], ["C", "4a", 0.3547, 0.4023, 0.4217], ["C", "4a", 0.4205, 0.1523, 0.2981], ["C", "4a", 0.4963, 0.1949, 0.4795], ["C", "4a", 0.502, 0.1435, 0.1794], ["H", "4a", 0.0807, 0.4815, 0.8252], ["H", "4a", 0.0836, 0.4089, 0.3055], ["H", "4a", 0.1729, 0.1025, 0.8967], ["H", "4a", 0.1947, 0.24, 0.1783], ["H", "4a", 0.2109, 0.3318, 0.6446], ["H", "4a", 0.2496, 0.1163, 0.3692], ["H", "4a", 0.3412, 0.2573, 0.9701], ["H", "4a", 0.3504, 0.4219, 0.9508], ["H", "4a", 0.3553, 0.3536, 0.4111], ["H", "4a", 0.4486, 0.1108, 0.0391], ["O", "4a", 0.2239, 0.0728, 0.6009], ["O", "4a", 0.2748, 0.0255, 0.0942], ["N", "4a", 0.2672, 0.1233, 0.2383], ["Cl", "4a", 0.399, 0.2085, 0.6307]], "relaxed_in": "r²SCAN+rVV10", "starting_structure": "a measured one from the Crystallography Open Database"}, "values": {"refractive_index_at_long_wavelengths": 1.78, "electronic_permittivity": 3.15, "refractive_index_at_589_nm": 1.82, "refractive_index_at_589_nm_by_polarisation": {"nearly perpendicular to the ab plane": 1.66, "along b": 1.86, "at 5° from a": 1.94}, "birefringence_at_long_wavelengths": 0.252, "birefringence_at_589_nm": 0.285, "abbe_number": 22, "onset_of_direct_absorption_at_1_per_μm_eV": 3.88, "onset_above_band_gap_eV": 0.04, "onset_of_direct_absorption_at_10_per_μm_eV": 4.82, "direct_absorption_at_589_nm_per_μm": 0, "efficiency_of_an_ideal_solar_cell_0.5_μm_thick_by_direct_absorption_percent": 0.1}, "ground_state": {"method": "r²SCAN+rVV10", "program": "dft", "energy_above_hull_meV_per_atom": 254, "magnetic_order": "none"}, "notes_on_the_results": {"notes": ["Every transition is moved up by 0.83 eV, which makes the least direct gap 3.87 eV, as in HSE06. The band gap in HSE06 is 3.84 eV, and without phonons nothing is absorbed between the two.", "The transition across r²SCAN+rVV10's least direct gap, at a point near k = (0.29, 1, −0.37), is weak: its Kane energy 2|p|²/m is 0.02 eV, as a mean over polarisations. The first transition at that point whose mean Kane energy is 1 eV or more lies 1.18 eV higher.", "The polarisations' onsets lie close together: their spread, from where one reaches 1 per μm to where all do, is 0.06 eV.", "Up to 11 eV, the mean ε₂, smoothed by 0.1 eV, has peaks of 4.8 at 5.1 eV, 5.6 at 5.5 eV, 4.5 at 6.0 eV and 1.0 at 8.1 eV.", "The remaining notes are on the crystal's structure and ground state.", "Its volume ends 6% smaller than in the measured structure from which it began. The calculation leaves out thermal and zero-point expansion."]}, "run_times": {"this_property": ["HSE06 single point with band energies (56 atoms, 12 k-points, bands at 4 k-points): 84 s on 16 vCPUs (Intel Xeon).", "r²SCAN+rVV10 single point with independent-particle optics (56 atoms, 32 k-points, 229 bands, k·p interpolation between the k-points): 2.8 min on 16 vCPUs (Intel Xeon).", "r²SCAN+rVV10 single point with independent-particle optics (56 atoms, 32 k-points, 1 k-point for the optics, 80 empty bands): 42 s on 16 vCPUs (AMD EPYC).", "Together these used 78 vCPU-minutes."]}}